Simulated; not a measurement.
{"formula": "LaNpN3", "space_group": "Pnma", "property": "altermagnetism and spin splitting", "method": {"name": "r²SCAN", "program": "dft", "known_error": "Its classing of a given order agreed with a second analysis for all 137 antiferromagnets in our tests, and r²SCAN overstated the largest splitting by 40% in the one metal that we set against photoemission (Yang et al., arXiv:2405.12575)."}, "notes": ["In the calculated order, spins are opposed in all of the Np–Np pairs at 4.21 Å and in none at 5.90 Å. The real crystal's pattern can be another.", "The remaining notes are on the crystal's structure and ground state.", "A partly filled 5f shell has several states in r²SCAN, and a calculation can end in one that is up to 0.1 eV per atom above the lowest, with another gap and another ranking of the magnetic orders.", "The moments on neptunium are the spins alone, without the orbital moment, which opposes the spin and is usually as large or larger. The real moments on neptunium, and their order, may be quite different, or they may vanish.", "r²SCAN puts the filled 5f levels of neptunium too high and the empty ones too low, so the real gap may be much wider than r²SCAN's.", "With spin–orbit coupling a gap in r²SCAN is usually too narrow, so it needn't be nearer the real one than the gap without.", "r²SCAN can choose the wrong magnetic order, or give one to a crystal that really has none."], "values": {"is_altermagnet": true, "largest_spin_moment_within_a_sphere_μB": 1.13, "wave_type": "d", "mean_splitting_in_the_top_1_eV_of_filled_states_eV": 0.019, "mean_splitting_in_the_bottom_1_eV_of_empty_states_eV": 0.016, "largest_splitting_in_those_filled_states_eV": 0.163, "is_clearly_below_other_sorts_of_order": true, "best_other_order_less_best_altermagnet_meV_per_magnetic_atom": 6.9}, "structure": {"cell": {"a": 6.004, "b": 8.417, "c": 5.904}, "sites": [["La", "4c", 0.0397, 0.25, 0.4936], ["Np", "4a", 0, 0, 0], ["N", "4c", 0.478, 0.25, 0.5899], ["N", "8d", 0.1975, 0.5453, 0.7269]], "relaxed_in": "r²SCAN", "starting_structure": "a guess, made by putting other elements into another crystal's structure, and relaxing or resizing it with learned potentials"}, "ground_state": {"method": "r²SCAN", "program": "dft", "energy_above_hull_meV_per_atom": 0, "magnetic_order": "antiferromagnetic"}, "notes_on_the_results": {"notes": ["It is an altermagnet, of d-wave type. No translation or inversion takes one spin's atoms to the other's, but a twofold screw rotation does. So the two spins' bands are split, with a sign that changes across two surfaces through Γ. Of the orders that were searched, the best that isn't an altermagnet lies 6.9 meV per Np higher. That compares the best order of each sort on the structure and k-points of the search's rougher runs, and so leaves out what each gains by relaxing. An order that alternates from cell to cell is no altermagnet. For each of the 7 distinct ways to double the cell, the one that is most like this order was also run, with no atom moved from this order's own relaxed structure. The lowest of those, which alternates across the (010) planes, lies 6.9 meV per Np higher. The energy that is given for the best other order counts the lowest of the doubled cells too.", "The splittings leave out spin–orbit coupling, and are between each band and the same band of the other spin at its k-point. A mean splitting is over a mesh of 251 k-points that is skewed to keep off the planes where symmetry allows no splitting. The largest splitting found in the top 1 eV of the filled states is 0.16 eV, between −0.81 and −0.64 eV from the valence top, at a point near k = (0, 0.25, 0.4). Bands are paired in order of energy, which understates a splitting where they cross. Here k is in the reciprocal axes of the conventional cell."]}, "run_times": {"this_property": ["r²SCAN single point with band energies (20 atoms, 144 k-points, bands at 125 k-points, spin-polarised): 98 s on 16 vCPUs (Intel Xeon).", "r²SCAN single point, 8 runs (spin-polarised): from 30 s to 3.2 min (both of those: 40 atoms, 32 k-points) on 16 vCPUs, summing to 10 min.", "Together these used 3.2 vCPU-hours."]}}